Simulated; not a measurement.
{"formula": "FeSnWO6", "space_group": "C2/c", "property": "dielectric response", "method": {"name": "r²SCAN+U (U = 2.5 eV on Fe and 3 eV on W) finite displacements for the vibrations and the Born charges, by forces and Berry phases, and HSE06 perturbation theory for the electronic permittivity, at 0 K, in its magnetic order", "program": "dft", "known_error": "In our tests of this method on magnetic insulators in which HSE06 gave a value, most of them with a U, the electronic permittivity was typically 5% from the measured one (12 crystals, whose mean errors reached 10%), and the static one typically 7% (15, many measured at room temperature, whose mean errors reached 21%)."}, "notes": ["Perturbation theory here doesn't take r²SCAN with spin, so the electronic permittivity is HSE06's, on the same structure.", "The indices and the reflectance, at normal incidence, hold well below the gap and above the vibrations, and the polarisability is by Clausius and Mossotti's relation. A single permittivity is a mean over directions, and the single index and the reflectance follow from the mean electronic permittivity. The principal indices are listed lowest first, and the birefringence is their spread.", "Tensors have x along a and y in the plane of a and b, and a Born tensor is that of the atom at its site's listed position, with a row for each direction of the field. An element's sites are numbered in the structure's order.", "The listed frequencies are harmonic, at Γ and transverse, with each degenerate set given once. Stability away from Γ wasn't calculated.", "The values leave out spin–orbit coupling.", "The remaining notes are on the crystal's structure and ground state.", "In our tests on oxides, the gap in r²SCAN with a U missed measured ones by 0.5 eV on average, and was about as often too wide as too narrow.", "r²SCAN+U can choose the wrong magnetic order, or give one to a crystal that really has none.", "With a U, an order of the d orbitals can distort a crystal far more than it really does."], "caution": "Some of these results are doubtful; see the notes after them.", "structure": {"cell": {"a": 5.09, "b": 8.788, "c": 9.071, "beta": 91.11}, "sites": [["Fe", "4e", 0, 0.3461, 0.25], ["Sn", "4a", 0, 0, 0], ["W", "4e", 0, 0.6638, 0.25], ["O", "8f", 0.1512, 0.1718, 0.6342], ["O", "8f", 0.1669, 0.4813, 0.6249], ["O", "8f", 0.19, 0.1614, 0.1294]], "relaxed_in": "r²SCAN+U (U = 2.5 eV on Fe and 3 eV on W)", "starting_structure": "a calculated one from the Alexandria database"}, "values": {"static_permittivity": 23.5, "electronic_permittivity": 5.33, "ionic_permittivity": 18.1, "refractive_index": 2.31, "principal_refractive_indices": [2.158, 2.274, 2.484], "birefringence": 0.326, "reflectance_below_the_gap": 0.157, "electronic_polarisability_Å3_per_formula_unit": 14.3, "static_permittivity_tensor": [[25.3, 0, 0.4], [0, 22.3, 0], [0.4, 0, 22.8]], "electronic_permittivity_tensor": [[5.17, 0, -0.02], [0, 6.17, 0], [-0.02, 0, 4.66]], "born_charges_e": [{"site": "Fe", "mean": 1.9, "tensor": [[2.97, 0, 0.3], [0, 1.32, 0], [0.18, 0, 1.42]]}, {"site": "Sn", "mean": 5.26, "tensor": [[5.05, 0.9, 0.11], [-0.82, 4.84, 0.03], [0, 0.14, 5.9]]}, {"site": "W", "mean": 7.9, "tensor": [[8.24, 0, 0], [0, 8.56, 0], [0.1, 0, 6.89]]}, {"site": "O1", "mean": -2.63, "tensor": [[-2.27, 0.73, 0.1], [0.96, -3.33, -1.28], [0.11, -1.3, -2.3]]}, {"site": "O2", "mean": -2.25, "tensor": [[-2.41, -0.69, 0.99], [-0.55, -1.99, 0.48], [1.11, 0.85, -2.35]]}, {"site": "O3", "mean": -2.65, "tensor": [[-3.45, -0.17, -1.3], [0.12, -2.04, -0.57], [-1.37, -0.55, -2.46]]}], "infrared_active_frequencies_cm-1": [117, 146, 147, 181, 190, 211, 217, 227, 229, 261, 271, 304, 305, 316, 370, 387, 420, 426, 458, 461, 502, 572, 631, 647, 665, 674, 832], "permittivity_that_each_adds": [1.0, 2.13, 1.31, 3.3, 0.14, 0.08, 0.05, 0.17, 0.09, 2.22, 0.65, 1.72, 0.52, 0.41, 0.72, 0.84, 0.0, 0.27, 0.26, 0.38, 0.03, 0.96, 0.37, 0.3, 0.0, 0.22, 0.0], "other_optical_frequencies_cm-1": [115, 120, 131, 165, 209, 226, 269, 276, 293, 309, 366, 388, 402, 430, 444, 483, 485, 487, 562, 578, 602, 607, 788, 836], "highest_polar_longitudinal_frequency_cm-1": 833}, "ground_state": {"method": "r²SCAN+U", "program": "dft", "energy_above_hull_meV_per_atom": 100, "magnetic_order": "antiferromagnetic"}, "notes_on_the_results": {"notes": ["Of the 18.1 that the ions add to the mean permittivity, 3.30 comes from the vibration at 181 cm⁻¹ (kinetic energy 48% O and 45% Sn), 2.22 from that at 261 cm⁻¹ (73% O and 23% Fe) and 2.13 from that at 146 cm⁻¹ (70% Sn and 18% O). The lowest vibration that adds 0.1 or more is at 117 cm⁻¹ (66% Fe and 24% W), and adds 1.00. The polar vibrations' mean frequency, weighted by what each adds and taken over inverse squares, is 204 cm⁻¹.", "The lowest optical vibration's kinetic energy is 52% Fe and 43% W, and the highest one's 100% O.", "Where the gap without exact exchange is narrow or closed, as it is here, HSE06's electronic permittivity can be far off.", "The structure's symmetry forbids piezoelectricity.", "For comparison, the crystal was relaxed again and calculated wholly in PBEsol, with a U of 3.5 eV on Fe and 6.2 eV on W. Its volume there is the same. Its gap on the k-mesh is then 1.50 eV. That gives a mean electronic permittivity of 6.13 and a static one of 25.1, with the lowest vibration at 112 cm⁻¹. That relaxation, and any run in PBEsol with phonons or Berry phases, count in this record's times, but not in its values.", "The remaining notes are on the crystal's structure and ground state.", "The crystal's relaxation began in space group P-31c with 18 atoms in the primitive cell, and didn't keep that symmetry."]}, "run_times": {"this_property": ["r²SCAN+U finite-difference Γ-point phonons with their ground state (36 atoms, 45 k-points, spin-polarised): 34 min on 16 vCPUs (Intel Xeon).", "r²SCAN+U single point with Berry-phase polarisation, 28 runs (36 atoms, 96 k-points, spin-polarised): 53 s to 4.5 min each on 16 vCPUs, summing to 68 min.", "HSE06 single point (36 atoms, 12 k-points, spin-polarised): 11 min on 16 vCPUs (Intel Xeon).", "HSE06 DFPT permittivity and Born charges with their ground state (36 atoms, 12 k-points, further k-points of its own for the field's response, spin-polarised): 12 min on 32 vCPUs (Intel Xeon).", "PBEsol+U single point, 2 runs (36 atoms, 24 k-points, spin-polarised): 26 to 40 s each on 4 vCPUs (Intel Xeon).", "PBEsol+U single point (36 atoms, 90 k-points, spin-polarised): 25 s on 16 vCPUs (Intel Xeon).", "PBEsol+U search for the lowest filling of the orbitals (36 atoms, 12 k-points, spin-polarised, light settings): 3.5 min on 4 vCPUs (Intel Xeon).", "PBEsol+U relaxation (36 atoms, 24 k-points, spin-polarised, 7 steps): 37 s on 16 vCPUs (Intel Xeon).", "PBEsol+U single point with band energies, 3 runs (36 atoms, 90 k-points, spin-polarised): from 40 s (bands at 38 k-points) to 59 s (bands at 48 k-points) on 16 vCPUs (Intel Xeon), summing to 2.6 min.", "PBEsol+U DFPT Γ-point phonons, permittivity and Born charges with their ground state (36 atoms, 45 k-points, further k-points of its own for the field's response, spin-polarised): 15 min on 16 vCPUs (Intel Xeon).", "Together these used 42 vCPU-hours."]}}